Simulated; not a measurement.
{"formula": "RbAg5Cl8", "space_group": "P-1", "property": "relaxed structure and formation energy", "method": {"name": "r²SCAN+rVV10", "program": "dft"}, "notes": ["A learned potential took the relaxation's first steps, and DFT finished it. No distortion of lower symmetry was looked for, except any that an order of spins or orbitals brings, so the crystal may be unstable against one.", "The hull is built from a list of measured and predicted phases of these elements, in the same method. Most of those were relaxed by a learned potential and then loosely by DFT, which in a few left the potential's cell as it was.", "In our tests the cohesive energies of 22 transition metals missed by 0.4 eV per atom on average, and a compound carries its elements' errors in proportion.", "A label such as Ag1 counts that element's sites, in the structure's order.", "The formation energy is relative to bcc Rb, fcc Ag and Cl₂ molecules.", "Our list of phases has no other structure of this formula, so none was compared.", "r²SCAN+rVV10 can choose the wrong magnetic order, or give one to a crystal that really has none."], "caution": "Some of these results are doubtful; see the notes after them.", "structure": {"cell": {"a": 4.042, "b": 8.962, "c": 9.667, "alpha": 75.17, "beta": 78.6, "gamma": 86.34}, "sites": [["Rb", "1a", 0, 0, 0], ["Ag", "1e", 0.5, 0.5, 0], ["Ag", "2i", 0.0915, 0.4614, 0.6862], ["Ag", "2i", 0.21, 0.8382, 0.5889], ["Cl", "2i", 0.1298, 0.6736, 0.8457], ["Cl", "2i", 0.2849, -0.0047, 0.3253], ["Cl", "2i", 0.2956, 0.3398, 0.4715], ["Cl", "2i", 0.4638, 0.6948, 0.1508]], "relaxed_in": "r²SCAN+rVV10", "before_relaxation": {"source": "a calculated one from the Alexandria database", "space_group": "P-1", "cell": {"a": 4.225, "b": 9.253, "c": 9.801, "alpha": 75.18, "beta": 78.99, "gamma": 83.97}, "sites": [["Rb", "1a", 0, 0, 0], ["Ag", "1e", 0.5, 0.5, 0], ["Ag", "2i", 0.087, 0.4603, 0.6879], ["Ag", "2i", 0.2187, 0.8329, 0.5854], ["Cl", "2i", 0.1355, 0.6665, 0.8388], ["Cl", "2i", 0.2748, 0.001, 0.3312], ["Cl", "2i", 0.2841, 0.341, 0.4759], ["Cl", "2i", 0.4556, 0.6913, 0.1476]]}}, "values": {"formation_energy_eV_per_atom": -0.874, "energy_above_hull_meV_per_atom": 40, "cohesive_energy_eV_per_atom": 2.81, "band_gap_eV": 0.09, "gap_is_direct": false, "least_direct_gap_eV": 0.16, "density_g_per_cm3": 4.55, "volume_Å3_per_atom": 23.7, "magnetic_order": "antiferromagnetic", "kind_of_order_is_decided_in_this_method": true, "net_moment_μB_per_formula_unit": 0.0, "dimensions_of_bonding": 3, "is_polar": false, "nearest_neighbours_Å": {"Ag–Cl": 2.51, "Rb–Cl": 3.39}, "neighbours": {"Rb": "10 Cl at 3.39 to 3.82 Å", "Ag1 and Ag3": "6 Cl (4 at 2.51 to 2.55 and 2 at 2.90 to 2.99 Å) [AgCl₆ octahedron, uneven bonds, angles 81 to 99°]", "Ag2": "6 Cl at 2.56 to 3.05 Å [AgCl₆ octahedron, uneven bonds, angles 73 to 107°]", "Cl1": "4 Ag (2 at 2.51, 1 at 2.77 and 1 at 2.99 Å) and 1 Rb at 3.58 Å", "Cl2": "3 Ag (2 at 2.55 and 1 at 2.96 Å, the nearest two 87° apart) and 2 Rb at 3.55 and 3.82 Å", "Cl3": "5 Ag at 2.55 to 3.05 Å", "Cl4": "3 Ag (1 at 2.53 and 2 at 2.71 Å) and 2 Rb at 3.39 and 3.43 Å"}, "shortest_distances_of_other_pairs_Å": {"Ag–Ag": 3.31}, "lowest_mixture_of_other_formulas": [{"formula": "Ag5Cl6", "space_group": "C2/m", "share_of_atoms": 0.393, "formation_energy_eV_per_atom": -0.666, "structure_is_from": "Alexandria"}, {"formula": "RbAgCl3", "space_group": "Pm-3m", "share_of_atoms": 0.357, "formation_energy_eV_per_atom": -1.366, "structure_is_from": "the Materials Project"}, {"formula": "Ag3Cl4", "space_group": "P-1", "share_of_atoms": 0.25, "formation_energy_eV_per_atom": -0.66, "structure_is_by_analogy": true}], "energy_above_that_mixture_meV_per_atom": 40}, "notes_on_the_results": {"notes": ["Through its 6 Cl, Ag1 shares edges with 6 Ag, and corners with 4 Ag (Ag–Cl–Ag 124 to 136°). Through its 6 Cl, Ag2 shares a face with 1 Ag, edges with 6 Ag, and corners with 4 Ag (Ag–Cl–Ag 114 to 140°). Through its 6 Cl, Ag3 shares a face with 1 Ag, edges with 4 Ag, and corners with 6 Ag (Ag–Cl–Ag 114 to 140°). That count leaves out Rb.", "The band gap is indirect, from a point near k = (0.09, 0.37, 0.01) to a point near k = (0.33, −0.13, 0.19). The least direct gap lies at a point near k = (0.05, 0.39, −0.05). Here k is in the reciprocal axes of the conventional cell.", "In r²SCAN+rVV10, a gap as narrow as this crystal's is often half the real one, or less."], "on_the_method": {"known_error": "On compounds with a large volume per atom in our tests, it missed measured formation enthalpies by 0.06 eV per atom and volumes by 1.7% on average. Its competing phases and elements may have used any of our builds. Put on one zero, their energies agreed within 0.13 meV per atom in nine of ten, but about one magnetic run in fifty ended in another state."}}, "run_times": {"relaxation_and_ground_state": ["The learned potential PET-MAD, first guess at the structure, which DFT may not use (14 atoms): 9 s on 4 vCPUs (Intel Xeon).", "r²SCAN+rVV10 single point, 16 runs: from 7 s (14 atoms, 63 k-points, spin-polarised, light settings) to 2.1 min (28 atoms, 144 k-points, spin-polarised) on 16 vCPUs, summing to 8.4 min.", "r²SCAN+rVV10 relaxation, 4 runs (7 steps): from 22 s (14 atoms, 144 k-points) to 2.4 min (14 atoms, 144 k-points, spin-polarised) on 16 vCPUs, summing to 5.6 min.", "r²SCAN+rVV10 single point with band energies, 3 runs (14 atoms, 288 k-points, spin-polarised): from 77 s (bands at 83 k-points) to 2.5 min (bands at 45 k-points) on 16 vCPUs, summing to 5.7 min.", "Together these used 5.3 vCPU-hours."]}}